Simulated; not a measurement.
{"formula": "InGa3O6", "space_group": "P-1", "property": "point defect", "of": {"defect": "F on O's site", "site": ["O", "2i", 0.2392, 0.3233, 0.4042]}, "method": {"name": "HSE06 supercell at one k-point, with the atoms held where r²SCAN left them after a search in PBEsol, and corrected for its size", "program": "VASP 6.6.1, with our DFT code for the band gap and the permittivities, and pydefect 0.10.1 for the correction", "known_error": "Twenty donors' levels were 0.13 eV from measured ones on average, but the eight deeper than 0.1 eV were 0.3 off and the worst 1.2."}, "notes": ["Charges from +1 to −1 were calculated, in a supercell of 80 atoms whose images lie 9.7 Å apart. There, at one mean-value k-point, away from Γ, VASP relaxed ten defect structures with PBEsol, and then, with r²SCAN, the best at each charge that the defect held. A relaxation stops, often at its first step in the second functional, once it is predicted to gain under 4 meV more in the first or 8 meV in the second, and that gain is counted. One that runs out of steps may have up to 50 meV left. The size correction (after Kumagai and Oba) uses a static permittivity of 9.4 to 12.1 by axis. Of three sites it is on the one that is lowest at a charge of +1, by 0.28 and 0.33 eV in PBEsol. Its other charges were started only there, and on another site its levels may differ. Of the six sites that O has, only three were calculated.", "A DX centre isn't ruled out, since the search has missed that deep state of charge −1 in other such donors. Only the nearest neighbours are listed, so longer bonds may be left out.", "The remaining notes are on the crystal's structure and ground state.", "The gap in r²SCAN is typically 20 to 30% too narrow, by our tests."], "caution": "Some of these results are doubtful; see the notes after them.", "values": {"host_band_gap_eV": 3.76, "stable_charges": [1, 0], "transition_levels": [{"charges": "+1/0", "above_valence_band_eV": 3.73, "below_conduction_band_eV": 0.03, "kind": "shallow donor"}]}, "structure": {"cell": {"a": 6.289, "b": 6.498, "c": 6.677, "alpha": 72, "beta": 61.95, "gamma": 75.79}, "sites": [["In", "2i", 0.0768, 0.3118, 0.195], ["Ga", "2i", 0.1081, 0.1729, 0.7089], ["Ga", "2i", 0.4052, 0.8117, 0.2941], ["Ga", "2i", 0.4222, 0.6883, 0.8169], ["O", "2i", 0.0628, 0.6664, 0.0614], ["O", "2i", 0.1295, 0.9665, 0.2635], ["O", "2i", 0.2392, 0.3233, 0.4042], ["O", "2i", 0.3013, 0.6778, 0.6035], ["O", "2i", 0.3683, 0.0101, 0.7688], ["O", "2i", 0.4555, 0.3527, 0.9321]], "relaxed_in": "r²SCAN", "starting_structure": "an ordered model of a disordered alloy, made by putting other elements into a structure from the Materials Project or the Crystallography Open Database and relaxing it with the learned potential PET-OMat"}, "ground_state": {"method": "r²SCAN", "program": "our DFT code", "energy_above_hull_meV_per_atom": 12, "magnetic_order": "none"}, "notes_on_the_results": {"notes": ["VASP then ran HSE06 on two of the defect's structures and on the perfect cell, with the atoms held. Those are the states that were stable in r²SCAN or might become so, and the hybrid hasn't tested any other charge. The valence-band top is the perfect cell's highest level, moved by r²SCAN's step from its k-point to the true top, and the gap of 3.8 eV is HSE06's by our DFT code.", "As the Fermi level rises through the gap, the defect's charge goes from +1 to 0. (+1/0) is shallow: no deeper state of its electron was found, and a hydrogen-like model with a calculated band mass of 0.25 free-electron masses binds it by roughly 0.03 eV. No negative state was found to be stable in the gap.", "Counting from the valence-band top, the study from r²SCAN's energies, in the same gap, has (+1/0) shallow, about 0.03 eV from the conduction-band bottom by a hydrogen-like model.", "At a charge of +1, it has 2 Ga at 1.96 to 2.16 Å and 1 In at 2.25 Å, where O had 2 Ga at 1.83 to 1.94 Å and 1 In at 2.11 Å.", "In HSE06 some of the charge is in a band at a charge of 0, so that state is left out.", "These further numbers aren't settled. A state at a charge of 0 isn't counted, since some of the charge is in a band. If it is counted, then by HSE06's own states, at +1 and 0, (+1/0) lies 0.60 eV inside the conduction band. The energy of so spread an electron depends on the cell. At its one k-point, the perfect crystal's lowest empty level lies 0.97 eV above the conduction-band bottom, and the electron gains up to 0.14 eV by exchange with itself.", "A shallow level's depth isn't the hybrid's own, since the model takes its mass and permittivity from the study in r²SCAN. HSE06 often makes so wide a gap too narrow, by a few tenths of an eV or, in the widest, by over 2 eV, so levels may lie further from one edge or both than is given, and one just inside the true gap may be missed."]}, "run_times": {"this_property": ["Our DFT code, r²SCAN single point (20 atoms, 48 k-points): 10 s on 4 vCPUs (AMD EPYC).", "Our DFT code, HSE06 single point with band energies (20 atoms, 48 k-points, bands at 3 k-points): 2.9 min on 16 vCPUs (AMD EPYC).", "Our DFT code, r²SCAN single point with band energies (20 atoms, 100 k-points, bands at 4 k-points): 9 s on 16 vCPUs (AMD EPYC).", "Our DFT code, r²SCAN DFPT Γ-point phonons, permittivity and Born charges with their ground state (20 atoms, 80 k-points, 80-point k-mesh for the density and further k-points of its own for the field's response): 2.5 min on 16 vCPUs (AMD EPYC).", "pydefect, finite-size charge corrections, 10 runs: 2 to 3 s each on 4 vCPUs (AMD EPYC), summing to 28 s.", "Its runs, timed or not, include those on the perfect crystal, and the semilocal search for the defect's structures."]}}